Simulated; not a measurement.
{"formula": "Nb2VFe3", "space_group": "R-3m", "property": "altermagnetism and spin splitting", "method": {"name": "r²SCAN", "program": "dft", "known_error": "Its classing of a given order agreed with a second analysis for all 137 antiferromagnets in our tests, so it is as sure as the calculated order and structure."}, "notes": ["The remaining notes are on the crystal's structure and ground state.", "r²SCAN can give a metal moments that are too large, or that the real one lacks, and can choose the wrong order."], "values": {"is_altermagnet": false, "largest_spin_moment_within_a_sphere_μB": 2.37}, "structure": {"cell": {"a": 4.885, "c": 12.077}, "sites": [["Nb", "6c", 0, 0, 0.3731], ["V", "3a", 0, 0, 0], ["Fe", "9d", 0.5, 0, 0.5]], "relaxed_in": "r²SCAN", "starting_structure": "a calculated one from the Alexandria database"}, "ground_state": {"method": "r²SCAN", "program": "dft", "energy_above_hull_meV_per_atom": 0, "magnetic_order": "antiferromagnetic"}, "notes_on_the_results": {"notes": ["In the calculated order, spins are parallel out to 4.23 Å, and opposed in all of the Fe–Fe pairs at 4.27 Å and in none at 4.89 Å. The real crystal's pattern can be another.", "It isn't an altermagnet, since a translation takes one spin's atoms to the other's, which makes the two spins' bands the same at every k-point. None of the orders that were searched is one."]}}